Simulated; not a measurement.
{"formula": "V2Rh3Ir3", "space_group": "Pm", "property": "relaxed structure and formation energy", "method": {"name": "r²SCAN", "program": "dft", "known_error": "On alloys and other crystals with few anions or none in our tests, it missed measured formation enthalpies by 0.05 eV per atom and volumes by 1.5% on average. Its competing phases and elements may have used any of our builds. Put on one zero, their energies agreed within 0.13 meV per atom in nine of ten, but about one magnetic run in fifty ended in another state."}, "notes": ["A learned potential took the relaxation's first steps, and DFT finished it. No distortion of lower symmetry was looked for, except any that an order of spins or orbitals brings, so the crystal may be unstable against one.", "The values with spin–orbit coupling rest on a further run, with no atom moved. All the others leave it out.", "The hull is built from a list of measured and predicted phases of these elements, in the same method. Most of those were relaxed by a learned potential and then loosely by DFT, which in a few left the potential's cell as it was.", "In our tests the cohesive energies of 22 transition metals missed by 0.4 eV per atom on average, and a compound carries its elements' errors in proportion.", "The states at the Fermi level are averaged over about 0.1 eV.", "A label such as V1 counts that element's sites, in the structure's order.", "The formation energy is relative to bcc V, fcc Rh and fcc Ir.", "Our list of phases has no other structure of this formula, so none was compared."], "values": {"formation_energy_eV_per_atom": -0.496, "energy_above_hull_meV_per_atom": 0, "cohesive_energy_eV_per_atom": 6.38, "band_gap_eV": 0.0, "states_at_fermi_level_per_eV_per_atom": 0.44, "unenhanced_sommerfeld_coefficient_mJ_per_K2_per_mol_of_atoms": 1.03, "density_g_per_cm3": 15.08, "volume_Å3_per_atom": 13.59, "magnetic_order": "none", "formation_energy_with_spin_orbit_eV_per_atom": -0.497, "band_gap_with_spin_orbit_eV": 0.0, "states_at_fermi_level_with_spin_orbit_per_eV_per_atom": 0.45, "dimensions_of_bonding": 3, "is_polar": true, "nearest_neighbours_Å": {"V–Ir": 2.65, "Rh–Rh": 2.66, "V–Rh": 2.66}, "neighbours": {"V1 and V2": "6 Ir at 2.65 to 2.71 Å and 6 Rh at 2.66 to 2.72 Å [anticuboctahedron]", "Rh1": "4 V (2 at 2.66, 1 at 2.69 and 1 at 2.71 Å), 4 Rh (2 at 2.66, 1 at 2.68 and 1 at 2.71 Å) and 4 Ir (2 at 2.66, 1 at 2.70 and 1 at 2.71 Å) [anticuboctahedron]", "Rh2": "4 V (2 at 2.66, 1 at 2.69 and 1 at 2.72 Å), 6 Ir (4 at 2.66, 1 at 2.68 and 1 at 2.72 Å) and 2 Rh at 2.68 and 2.71 Å [anticuboctahedron]", "Rh3": "2 Rh at 2.66 Å, 4 V (2 at 2.66, 1 at 2.70 and 1 at 2.71 Å) and 6 Ir (2 at 2.66, 1 at 2.68 and 3 at 2.70 Å) [anticuboctahedron]", "Ir1 and Ir3": "4 V at 2.65 to 2.70 Å, 6 Rh at 2.66 to 2.72 Å and 2 Ir at 2.66 to 2.71 Å [anticuboctahedron]", "Ir2": "4 V (2 at 2.66, 1 at 2.69 and 1 at 2.71 Å), 4 Rh (2 at 2.66, 1 at 2.68 and 1 at 2.70 Å) and 4 Ir (2 at 2.66, 1 at 2.70 and 1 at 2.71 Å) [anticuboctahedron]"}, "shortest_distances_of_other_pairs_Å": {"V–V": 3.76}, "lowest_mixture_of_other_formulas": [{"formula": "VIr3", "space_group": "P6_3/mmc", "share_of_atoms": 0.5, "formation_energy_eV_per_atom": -0.554, "structure_is_from": "the Materials Project"}, {"formula": "VRh3", "space_group": "P6_3/mmc", "share_of_atoms": 0.5, "formation_energy_eV_per_atom": -0.424, "structure_is_from": "the Materials Project"}], "energy_above_that_mixture_meV_per_atom": -7}, "structure": {"cell": {"a": 5.387, "b": 4.306, "c": 5.399, "beta": 119.75}, "sites": [["V", "1a", 0, 0, 0], ["V", "1b", 0.3343, 0.5, 0.6728], ["Rh", "1a", 0.002, 0, 0.5027], ["Rh", "1a", 0.5003, 0, 0.5042], ["Rh", "1b", 0.8353, 0.5, 0.1704], ["Ir", "1a", 0.5007, 0, 1.0011], ["Ir", "1b", 0.3331, 0.5, 0.1698], ["Ir", "1b", 0.8347, 0.5, 0.6709]], "relaxed_in": "r²SCAN", "before_relaxation": {"source": "a calculated one from the Open Quantum Materials Database", "space_group": "Pm", "cell": {"a": 5.426, "b": 4.332, "c": 5.431, "beta": 119.9}, "sites": [["V", "1a", 0, 0, 0], ["V", "1b", 0.3335, 0.5, 0.6673], ["Rh", "1a", 0.0022, 0, 0.5012], ["Rh", "1a", 0.4991, 0, 0.5016], ["Rh", "1b", 0.8346, 0.5, 0.1662], ["Ir", "1a", 0.4991, 0, 0.9979], ["Ir", "1b", 0.3315, 0.5, 0.166], ["Ir", "1b", 0.8345, 0.5, 0.669]]}}, "notes_on_the_results": {"notes": ["The VIr₃ in the mixture lies 19 meV per atom below a measured form, which is in space group Pm-3m (COD 1538096).", "The VRh₃ in the mixture lies 9 meV per atom below a measured form, which is in space group Pm-3m (COD 1523066).", "No lower state came from starting with parallel spins."]}, "run_times": {"relaxation_and_ground_state": ["The learned potential PET-OMat, first guess at the structure, which DFT may not use (8 atoms): 7 s on 4 vCPUs (AMD EPYC).", "r²SCAN single point, 4 runs (8 atoms): from 15 s (300 k-points, light settings) to 45 s (300 k-points, spin-polarised, light settings) on 4 vCPUs (AMD EPYC), summing to 1.9 min.", "r²SCAN single point (8 atoms, 900 k-points): 14 s on 16 vCPUs (AMD EPYC).", "r²SCAN relaxation, 2 runs (8 atoms): 12 s (392 k-points, 5 steps) and 25 s (900 k-points, 4 steps) on 16 vCPUs (AMD EPYC).", "r²SCAN single point with band energies (8 atoms, 432 k-points, bands at 542 k-points): 22 s on 16 vCPUs (AMD EPYC).", "r²SCAN single point with density of states (8 atoms, 200 k-points, 1,600-point k-mesh for the density of states): 15 s on 16 vCPUs (AMD EPYC).", "r²SCAN+SOC single point with density of states (8 atoms, 200 k-points, 1,600-point k-mesh for the density of states): 56 s on 16 vCPUs (AMD EPYC).", "Together these used 47 vCPU-minutes."]}}